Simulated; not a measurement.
{"material": "GdSi on AlGaAs₂(001)", "family": "semiconductors under one contact", "design": {"semiconductor": "AlGaAs2", "face": "(001)", "contact": "GdSi"}, "name": "GdSi on AlGaAs₂(001)", "semiconductor": "AlGaAs2", "semiconductor_face": "(001)", "contact": "GdSi", "contact_structure": "FeB type", "contact_space_group": "Pnma", "spin": "none, so any magnetic order is left out", "terminating_element": null, "segregated_element": null, "method": "Periodic cells of alternating semiconductor and contact, each with two interfaces and its own orientation of the contact, which takes the strain. The learned potential PET-MAD chose each cell's endings and arrangement. Our DFT code then relaxed all but the semiconductor's middle in r²SCAN (PAW, 480 eV). A barrier joins r²SCAN's Fermi level to the bulk's HSE06 band edges through the electrostatic potential in that middle, with spin–orbit coupling in the valence edge. It and the interface energy are means of the cell's two interfaces. The interface energy is against the bulk semiconductor and the strained contact, whose strain energy is the learned potential's, at the chemical potentials given, which are in the middle of any range that is left free, and against the pure element for any added atoms. That with no reservoir has each cell at the potentials that favour it least, of those that the two crystals allow with the difference between the two mixed elements held as given. A relaxation has settled once its forces are under 0.12 eV/Å and the next step promises under 0.03 eV, or once they are under 0.35 eV/Å and two steps have gained under 0.03 eV.", "check_against_measurements": {"summary": "The calculated electron barriers were compared with 84 published values, for cleanly laid metals and a few silicides on 16 semiconductors, and their difference between two semiconductors under one contact was 0.42 eV off (root mean square), or 0.38 eV without two partly finished cases. Diamond, SiC, GaN and ZnO were then set aside, as their barriers had been 0.6 to 1.2 eV off in separate checks of changing the contact, and on the other eleven it was 0.30 eV off, against 0.58 eV for predicting none, with barriers that were 0.16 eV too low on average, and nearly 0.4 eV on ZnS, ZnTe and CdTe. The difference between two contacts on one III–V crystal was worse than predicting none, and so was that between two nitrides or other such compounds on Si or Ge. On Ge, counting a later comparison, six of the seven contacts that were calculated under 0.35 eV measure 0.49 to 0.60. The ordered alloys, InAs, GaSb, AlSb, AlP, BP, BAs, BeTe, CdSe, the polar faces of CdS, compound contacts on any of these but Si and Ge, hole barriers, interface energies and the effect of changing the face are unchecked.", "properties": {"electron barrier": {"bar": "missed, with an error in a change of 0.42 eV, against a bar of 0.40 and 1.50 for predicting no change, once two partly finished cases are counted", "least_change_taken_as_resolved": "0.45 eV"}}, "failed": {"a barrier's change between two contacts on one III–V crystal": "an error in a change of 0.22 eV, against a bar of 0.40 and 0.17 for predicting no change", "a barrier's change between two nitrides or other such compounds on Si or Ge": "an error in a change of 0.36 eV, against a bar of 0.40 and 0.26 for predicting no change"}}, "known_limit": "Where our DFT code holds a lanthanide's 4f shell in the core, it uses pslibrary's PAW files with an added f projector. That projector was set by agreement with VASP, so a repeat in VASP isn't wholly independent.", "notes": ["arsenic's chemical potential is against its layers as r²SCAN relaxed them, which lie much further apart than in grey arsenic", "the 4f electrons of Gd are held in the core, as for a trivalent atom", "every interface is clean and at 0 K; the search lets the outer 3 to 4 Å of each crystal mix, which for a reactive metal can take up most or all of the contact, as that may be only 11 Å thick", "the search is short and can miss the lowest arrangement, and the barriers have no image lowering or band bending", "the k-mesh is shifted to leave out the zone's centre, so states at a band's very edge aren't sampled; a negative barrier means that the Fermi level lies in the band, and its size is rough", "VASP supplied the band edges' small steps from the k-mesh to the true extrema, and the spin–orbit shift", "the learned potential was given Y in place of Gd", "the two mixed elements' chemical potentials differ as the energies of formation of AlAs and GaAs do, or as nearly as the contact allows", "AlGaAs₂ is an ordered crystal, which stands for the alloy with equal parts", "a parent compound's calculated gap is 0.2 to 0.4 eV too narrow, so this crystal's is probably narrower than the real alloy's"], "caution": "Some of these results are doubtful; see the notes after them.", "electron_barrier_eV": 0.67, "hole_barrier_eV": 1.07, "hse06_band_gap_eV": 1.74, "interface_energy_J_per_m2": -0.17, "interface_energy_with_no_reservoir_J_per_m2": 0.81, "values_are": "means over the cells", "cells_without_a_result": 0, "barrier_standard_error_eV": 0.23, "barrier_standard_error_is": "from the difference between a cell's two interfaces", "chemical_potentials_against_the_elements_eV": {"Al": -0.79, "Ga": -0.45, "As": -0.45, "Gd": -0.91, "Si": -0.91}, "cells": [{"contact_face": "(001)", "contact_strains_percent": [4.0, 0.3], "area_angstrom2": 64.5, "formula": "Al16As36Ga16Gd22Si16", "electron_barrier_eV": 0.63, "hole_barrier_eV": 1.11, "interface_energy_J_per_m2": -0.45, "rough_electron_barriers_at_the_semiconductors_upper_and_lower_faces_from_the_field_in_its_middle_eV": [1.03, 0.24], "k_mesh": [4, 4, 1], "largest_force_eV_per_angstrom": 0.118, "relaxation_settled": true, "thickest_mixed_layer_angstrom": 2.4, "contact_atoms": 38, "contact_atoms_over_3.6_angstrom_from_the_semiconductors": 22, "structure_from_the_learned_potential": {"lattice_angstrom": [[8.029, 0.0, 0.0], [0.0, 8.029, 0.0], [-2.072, 3.052, 37.874]], "species": ["Si", "Si", "Gd", "Gd", "Si", "Si", "Gd", "Gd", "As", "As", "Gd", "Gd", "As", "As", "Gd", "Al", "Al", "Al", "Al", "As", "As", "As", "As", "Ga", "Ga", "Ga", "Ga", "As", "As", "As", "As", "Al", "Al", "Al", "Al", "As", "As", "As", "As", "Ga", "Ga", "Ga", "Ga", "As", "As", "As", "As", "Al", "Al", "Al", "Al", "As", "As", "As", "As", "Ga", "Ga", "Ga", "Ga", "As", "As", "As", "As", "Al", "Al", "Al", "Al", "As", "As", "As", "As", "Ga", "Ga", "Ga", "Ga", "Gd", "As", "As", "Gd", "Gd", "As", "As", "Gd", "Gd", "Si", "Si", "Gd", "Si", "Gd", "Si", "Si", "Si", "Gd", "Gd", "Gd", "Gd", "Si", "Si", "Si", "Si", "Gd", "Gd", "Gd", "Gd", "Si", "Si"], "cartesian_positions_angstrom": [[0.007, 2.865, -15.352], [4.022, 2.847, -15.336], [2.024, 5.09, -15.207], [6.02, 5.091, -15.206], [6.039, 2.3, -14.145], [2.009, 2.3, -14.144], [0.01, 8.03, -13.916], [4.021, 7.939, -13.64], [1.915, 6.052, -12.42], [6.127, 6.053, -12.42], [4.025, 3.82, -12.42], [0.009, 3.759, -12.41], [5.976, 1.411, -11.902], [2.067, 1.412, -11.901], [0.007, 7.889, -10.618], [2.06, 5.348, -10.012], [5.98, 5.35, -10.012], [5.998, 2.737, -9.804], [2.044, 2.735, -9.802], [4.019, 6.028, -8.658], [0.003, 5.943, -8.587], [0.004, 2.004, -8.543], [4.021, 2.052, -8.541], [4.018, 8.024, -7.167], [4.019, 4.065, -7.124], [0.003, 7.997, -7.058], [0.003, 3.997, -7.009], [5.999, -0.009, -5.706], [6.0, 4.023, -5.673], [2.037, -0.009, -5.706], [2.038, 4.023, -5.673], [6.022, 6.022, -4.256], [6.022, 2.007, -4.256], [2.007, 6.022, -4.256], [2.007, 2.007, -4.256], [0.0, 6.022, -2.844], [0.0, 2.007, -2.844], [4.015, 6.022, -2.844], [4.015, 2.007, -2.844], [0.0, 0.0, -1.422], [0.0, 4.015, -1.422], [4.015, 0.0, -1.422], [4.015, 4.015, -1.422], [6.022, 0.0, 0.0], [6.022, 4.015, 0.0], [2.007, 0.0, 0.0], [2.007, 4.015, 0.0], [6.022, 6.022, 1.411], [6.022, 2.007, 1.411], [2.007, 6.022, 1.411], [2.007, 2.007, 1.411], [0.0, 6.022, 2.822], [0.0, 2.007, 2.822], [4.015, 6.022, 2.822], [4.015, 2.007, 2.822], [0.0, 0.0, 4.245], [0.0, 4.015, 4.245], [4.015, 0.0, 4.245], [4.015, 4.015, 4.245], [6.038, -0.003, 5.71], [6.023, 4.036, 5.672], [2.001, -0.038, 5.661], [2.003, 4.011, 5.676], [1.935, 1.972, 7.021], [6.006, 2.043, 7.072], [2.021, 6.009, 7.103], [6.027, 6.009, 7.128], [3.946, 1.97, 8.347], [8.006, 2.136, 8.486], [3.98, 5.945, 8.644], [0.066, 6.06, 8.647], [0.91, 3.964, 9.955], [3.908, 0.14, 9.949], [0.086, 0.234, 10.004], [3.73, 3.673, 10.128], [6.006, 5.732, 10.623], [5.992, 0.348, 11.362], [2.017, 0.418, 11.444], [2.018, 3.053, 12.633], [5.871, 2.873, 12.686], [7.873, 5.061, 12.811], [4.05, 5.199, 13.009], [1.93, 6.944, 13.874], [5.981, 7.019, 14.033], [7.975, 1.259, 14.224], [3.949, 1.251, 14.252], [7.969, 4.071, 15.522], [1.939, 1.852, 15.576], [3.958, 4.069, 15.576], [5.968, 1.848, 15.597], [1.943, 5.861, 16.913], [5.973, 5.867, 16.917], [7.985, 0.073, 16.994], [3.944, 0.081, 17.011], [1.948, 2.965, 18.372], [5.97, 2.965, 18.374], [7.97, 5.239, 18.356], [3.96, 5.246, 18.37], [7.978, 1.216, 19.801], [3.951, 1.215, 19.805], [1.949, 6.986, 19.817], [5.968, 6.994, 19.813], [7.988, 4.078, 21.142], [3.941, 4.076, 21.143], [1.948, 1.861, 21.29], [5.964, 1.851, 21.261]]}, "structure_relaxed_in_r2scan": {"lattice_angstrom": [[8.029, 0.0, 0.0], [0.0, 8.029, 0.0], [-2.059, 3.093, 38.044]], "species": ["Si", "Si", "Gd", "Gd", "Si", "Si", "Gd", "Gd", "As", "As", "Gd", "Gd", "As", "As", "Gd", "Al", "Al", "Al", "Al", "As", "As", "As", "As", "Ga", "Ga", "Ga", "Ga", "As", "As", "As", "As", "Al", "Al", "Al", "Al", "As", "As", "As", "As", "Ga", "Ga", "Ga", "Ga", "As", "As", "As", "As", "Al", "Al", "Al", "Al", "As", "As", "As", "As", "Ga", "Ga", "Ga", "Ga", "As", "As", "As", "As", "Al", "Al", "Al", "Al", "As", "As", "As", "As", "Ga", "Ga", "Ga", "Ga", "Gd", "As", "As", "Gd", "Gd", "As", "As", "Gd", "Gd", "Si", "Si", "Gd", "Si", "Gd", "Si", "Si", "Si", "Gd", "Gd", "Gd", "Gd", "Si", "Si", "Si", "Si", "Gd", "Gd", "Gd", "Gd", "Si", "Si"], "cartesian_positions_angstrom": [[0.004, 2.853, -15.454], [4.019, 2.812, -15.37], [2.023, 5.055, -15.222], [6.016, 5.055, -15.222], [6.053, 2.286, -14.162], [1.986, 2.286, -14.161], [0.006, 8.048, -13.943], [4.019, 7.935, -13.592], [1.903, 6.064, -12.41], [6.136, 6.064, -12.409], [4.02, 3.821, -12.454], [0.006, 3.76, -12.468], [5.977, 1.449, -11.916], [2.06, 1.448, -11.915], [0.002, 7.842, -10.711], [2.061, 5.34, -10.021], [5.967, 5.341, -10.021], [5.987, 2.731, -9.814], [2.04, 2.73, -9.814], [4.014, 6.026, -8.644], [-0.001, 5.956, -8.585], [-0.002, 1.983, -8.544], [4.013, 2.041, -8.523], [4.013, 8.019, -7.163], [4.015, 4.059, -7.12], [-0.001, 7.984, -7.061], [-0.0, 3.984, -7.042], [5.995, -0.007, -5.69], [6.006, 4.022, -5.674], [2.031, -0.007, -5.69], [2.023, 4.022, -5.674], [6.022, 6.022, -4.256], [6.022, 2.007, -4.256], [2.007, 6.022, -4.256], [2.007, 2.007, -4.256], [0.0, 6.022, -2.844], [0.0, 2.007, -2.844], [4.015, 6.022, -2.844], [4.015, 2.007, -2.844], [0.0, 0.0, -1.422], [0.0, 4.015, -1.422], [4.015, 0.0, -1.422], [4.015, 4.015, -1.422], [6.022, 0.0, 0.0], [6.022, 4.015, 0.0], [2.007, 0.0, 0.0], [2.007, 4.015, 0.0], [6.022, 6.022, 1.411], [6.022, 2.007, 1.411], [2.007, 6.022, 1.411], [2.007, 2.007, 1.411], [0.0, 6.022, 2.822], [0.0, 2.007, 2.822], [4.015, 6.022, 2.822], [4.015, 2.007, 2.822], [0.0, 0.0, 4.245], [0.0, 4.015, 4.245], [4.015, 0.0, 4.245], [4.015, 4.015, 4.245], [6.025, -0.016, 5.674], [6.021, 4.042, 5.652], [2.006, -0.064, 5.633], [2.006, 4.012, 5.652], [1.992, 1.954, 6.993], [6.014, 2.027, 7.038], [2.011, 5.993, 7.113], [6.018, 6.013, 7.134], [3.982, 2.005, 8.344], [8.032, 2.043, 8.376], [3.974, 5.96, 8.618], [0.042, 5.994, 8.607], [0.68, 3.823, 9.98], [3.931, 0.15, 9.922], [0.068, 0.172, 9.931], [3.54, 3.746, 10.063], [6.019, 5.666, 10.679], [6.008, 0.342, 11.294], [1.999, 0.467, 11.364], [1.988, 3.099, 12.611], [5.944, 2.877, 12.701], [7.905, 5.16, 13.011], [4.052, 5.199, 13.057], [1.962, 7.027, 13.865], [5.984, 7.09, 14.028], [7.973, 1.331, 14.3], [3.986, 1.332, 14.309], [7.978, 4.08, 15.624], [1.963, 1.862, 15.684], [3.977, 4.082, 15.635], [5.98, 1.855, 15.694], [1.962, 5.893, 17.0], [5.982, 5.891, 17.029], [7.998, 0.102, 17.077], [3.959, 0.107, 17.086], [1.961, 3.021, 18.481], [5.98, 3.035, 18.488], [7.985, 5.28, 18.476], [3.97, 5.28, 18.479], [7.987, 1.261, 19.887], [3.967, 1.261, 19.887], [1.962, 7.023, 19.935], [5.977, 7.043, 19.902], [8.002, 4.095, 21.277], [3.95, 4.094, 21.275], [1.96, 1.856, 21.44], [5.977, 1.831, 21.35]]}}, {"contact_face": "(100)", "contact_strains_percent": [-1.4, -1.9], "area_angstrom2": 64.5, "formula": "Al16As36Ga17Gd32Si24", "electron_barrier_eV": 0.7, "hole_barrier_eV": 1.04, "interface_energy_J_per_m2": 0.11, "rough_electron_barriers_at_the_semiconductors_upper_and_lower_faces_from_the_field_in_its_middle_eV": [0.96, 0.45], "k_mesh": [6, 2, 1], "largest_force_eV_per_angstrom": 0.098, "relaxation_settled": true, "thickest_mixed_layer_angstrom": 2.5, "contact_atoms": 56, "contact_atoms_over_3.6_angstrom_from_the_semiconductors": 42, "structure_from_the_learned_potential": {"lattice_angstrom": [[4.015, 4.015, 0.0], [-8.029, 8.029, 0.0], [3.837, -3.709, 43.344]], "species": ["Si", "Si", "Si", "Si", "Si", "Si", "Gd", "Gd", "Gd", "Gd", "Gd", "Gd", "Ga", "As", "As", "As", "As", "Al", "Al", "Al", "Al", "Gd", "As", "As", "As", "As", "Ga", "Ga", "Ga", "Ga", "As", "As", "As", "As", "Al", "Al", "Al", "Al", "As", "As", "As", "As", "Ga", "Ga", "Ga", "Ga", "As", "As", "As", "As", "Al", "Al", "Al", "Al", "As", "As", "As", "As", "Ga", "Ga", "Ga", "Ga", "As", "As", "As", "As", "Al", "Al", "Al", "Al", "As", "As", "As", "As", "Ga", "Ga", "Ga", "Ga", "Gd", "As", "As", "As", "As", "Gd", "Gd", "Gd", "Gd", "Gd", "Gd", "Si", "Si", "Si", "Si", "Si", "Si", "Gd", "Gd", "Gd", "Gd", "Gd", "Gd", "Si", "Si", "Si", "Si", "Si", "Si", "Gd", "Gd", "Gd", "Gd", "Gd", "Gd", "Si", "Si", "Si", "Si", "Si", "Si", "Gd", "Gd", "Gd", "Gd", "Gd", "Gd"], "cartesian_positions_angstrom": [[-2.483, 3.908, -15.98], [-5.133, 6.619, -15.963], [0.239, 1.276, -15.964], [-3.5, 10.962, -15.372], [-0.784, 8.22, -15.293], [1.845, 5.588, -15.298], [-0.128, 3.647, -14.348], [-2.757, 6.245, -14.294], [-5.428, 9.02, -14.212], [-2.1, 9.731, -13.168], [3.422, 4.413, -13.106], [0.533, 6.816, -12.904], [-3.974, 7.579, -12.108], [1.347, 2.897, -12.087], [-1.629, 4.75, -12.026], [-6.513, 7.872, -11.248], [-1.612, 7.92, -11.15], [-4.622, 9.831, -11.138], [-0.876, 2.581, -10.962], [-1.858, 5.926, -9.858], [-5.855, 5.979, -9.855], [2.049, 4.132, -9.488], [-4.005, 10.017, -8.65], [0.082, 2.147, -8.606], [0.134, 5.972, -8.513], [-3.886, 5.972, -8.488], [-4.004, 8.024, -7.14], [0.07, 0.064, -7.133], [0.0, 7.967, -7.084], [-0.127, 4.024, -7.032], [-2.019, 8.039, -5.691], [-5.995, 8.03, -5.703], [2.009, 4.011, -5.718], [-2.064, 4.011, -5.616], [-2.007, 6.022, -4.256], [-2.007, 10.037, -4.256], [2.007, 2.007, -4.256], [2.007, 6.022, -4.256], [0.0, 6.022, -2.844], [-4.015, 6.022, -2.844], [-4.015, 10.037, -2.844], [0.0, 2.007, -2.844], [0.0, 8.029, -1.422], [-4.015, 8.029, -1.422], [0.0, 0.0, -1.422], [0.0, 4.015, -1.422], [-2.007, 8.029, 0.0], [-6.022, 8.029, 0.0], [2.007, 4.015, 0.0], [-2.007, 4.015, 0.0], [-2.007, 6.022, 1.411], [-2.007, 10.037, 1.411], [2.007, 2.007, 1.411], [2.007, 6.022, 1.411], [0.0, 6.022, 2.822], [-4.015, 6.022, 2.822], [-4.015, 10.037, 2.822], [0.0, 2.007, 2.822], [0.0, 8.029, 4.245], [-4.015, 8.029, 4.245], [0.0, 0.0, 4.245], [0.0, 4.015, 4.245], [-2.016, 8.004, 5.681], [-6.017, 8.044, 5.677], [2.017, 3.999, 5.651], [-2.012, 4.019, 5.702], [-2.011, 10.03, 7.033], [1.972, 2.024, 7.086], [1.982, 5.98, 7.075], [-1.916, 6.026, 7.148], [-4.027, 5.929, 8.468], [-4.024, 10.192, 8.512], [-0.031, 2.115, 8.496], [0.074, 5.913, 8.6], [-4.201, 8.119, 9.715], [-2.779, 3.711, 9.835], [-0.122, 0.194, 9.943], [-0.271, 3.987, 10.224], [-5.188, 5.546, 11.027], [-2.545, 7.224, 11.253], [-6.143, 8.258, 11.284], [2.868, 4.51, 12.16], [0.457, 7.51, 12.306], [1.033, 2.54, 12.88], [-1.53, 5.346, 12.959], [-4.248, 8.023, 13.295], [-3.582, 11.271, 14.242], [1.732, 5.957, 14.266], [-0.943, 8.629, 14.456], [-0.303, 3.875, 15.271], [-5.72, 9.291, 15.357], [-2.951, 6.533, 15.408], [2.047, 3.589, 15.98], [-0.611, 6.223, 16.02], [-3.342, 8.932, 16.035], [-5.373, 6.888, 17.135], [-0.024, 1.517, 17.111], [-2.668, 4.18, 17.149], [-2.009, 7.543, 18.264], [-4.71, 10.228, 18.263], [0.666, 4.852, 18.265], [-3.973, 5.582, 19.386], [-6.659, 8.264, 19.381], [-1.293, 2.899, 19.386], [-2.324, 9.916, 20.0], [3.028, 4.557, 20.005], [0.357, 7.232, 20.002], [-4.282, 7.955, 21.118], [1.072, 2.6, 21.126], [-1.602, 5.276, 21.121], [-0.936, 8.624, 22.264], [-3.614, 11.3, 22.266], [1.742, 5.945, 22.268], [-2.99, 6.568, 23.379], [-5.671, 9.239, 23.385], [-0.313, 3.888, 23.384], [-3.309, 8.929, 23.996], [2.045, 3.574, 24.005], [-0.627, 6.252, 23.998], [-5.362, 6.87, 25.126], [-0.014, 1.516, 25.13], [-2.68, 4.199, 25.119], [-2.011, 7.552, 26.246], [-4.704, 10.204, 26.258], [0.665, 4.868, 26.265]]}, "structure_relaxed_in_r2scan": {"lattice_angstrom": [[4.015, 4.015, 0.0], [-8.029, 8.029, 0.0], [3.841, -3.694, 43.519]], "species": ["Si", "Si", "Si", "Si", "Si", "Si", "Gd", "Gd", "Gd", "Gd", "Gd", "Gd", "Ga", "As", "As", "As", "As", "Al", "Al", "Al", "Al", "Gd", "As", "As", "As", "As", "Ga", "Ga", "Ga", "Ga", "As", "As", "As", "As", "Al", "Al", "Al", "Al", "As", "As", "As", "As", "Ga", "Ga", "Ga", "Ga", "As", "As", "As", "As", "Al", "Al", "Al", "Al", "As", "As", "As", "As", "Ga", "Ga", "Ga", "Ga", "As", "As", "As", "As", "Al", "Al", "Al", "Al", "As", "As", "As", "As", "Ga", "Ga", "Ga", "Ga", "Gd", "As", "As", "As", "As", "Gd", "Gd", "Gd", "Gd", "Gd", "Gd", "Si", "Si", "Si", "Si", "Si", "Si", "Gd", "Gd", "Gd", "Gd", "Gd", "Gd", "Si", "Si", "Si", "Si", "Si", "Si", "Gd", "Gd", "Gd", "Gd", "Gd", "Gd", "Si", "Si", "Si", "Si", "Si", "Si", "Gd", "Gd", "Gd", "Gd", "Gd", "Gd"], "cartesian_positions_angstrom": [[-2.487, 3.904, -16.006], [-5.143, 6.606, -15.991], [0.248, 1.262, -15.996], [-3.513, 10.922, -15.427], [-0.799, 8.228, -15.372], [1.86, 5.575, -15.376], [-0.116, 3.648, -14.325], [-2.758, 6.252, -14.292], [-5.428, 8.995, -14.177], [-2.068, 9.732, -13.195], [3.392, 4.414, -13.15], [0.537, 6.848, -12.955], [-3.918, 7.528, -11.996], [1.374, 2.872, -12.036], [-1.606, 4.739, -11.979], [-6.632, 7.867, -11.184], [-1.516, 7.933, -11.11], [-4.545, 9.849, -11.143], [-0.869, 2.547, -10.985], [-1.892, 5.954, -9.852], [-5.862, 5.975, -9.853], [2.031, 4.155, -9.497], [-4.014, 10.022, -8.62], [0.072, 2.132, -8.589], [0.098, 5.984, -8.483], [-3.902, 5.991, -8.466], [-4.0, 8.041, -7.125], [0.083, 0.069, -7.121], [-0.011, 7.976, -7.08], [-0.122, 4.02, -7.028], [-2.019, 8.041, -5.674], [-5.991, 8.03, -5.683], [2.014, 4.011, -5.71], [-2.072, 4.012, -5.609], [-2.007, 6.022, -4.256], [-2.007, 10.037, -4.256], [2.007, 2.007, -4.256], [2.007, 6.022, -4.256], [0.0, 6.022, -2.844], [-4.015, 6.022, -2.844], [-4.015, 10.037, -2.844], [0.0, 2.007, -2.844], [0.0, 8.029, -1.422], [-4.015, 8.029, -1.422], [0.0, 0.0, -1.422], [0.0, 4.015, -1.422], [-2.007, 8.029, 0.0], [-6.022, 8.029, 0.0], [2.007, 4.015, 0.0], [-2.007, 4.015, 0.0], [-2.007, 6.022, 1.411], [-2.007, 10.037, 1.411], [2.007, 2.007, 1.411], [2.007, 6.022, 1.411], [0.0, 6.022, 2.822], [-4.015, 6.022, 2.822], [-4.015, 10.037, 2.822], [0.0, 2.007, 2.822], [0.0, 8.029, 4.245], [-4.015, 8.029, 4.245], [0.0, 0.0, 4.245], [0.0, 4.015, 4.245], [-2.016, 8.012, 5.661], [-6.021, 8.045, 5.66], [2.011, 4.003, 5.63], [-2.01, 4.034, 5.682], [-2.018, 10.034, 7.026], [1.957, 2.024, 7.071], [1.988, 5.994, 7.051], [-1.911, 6.048, 7.141], [-4.032, 5.966, 8.432], [-4.037, 10.185, 8.468], [-0.038, 2.12, 8.46], [0.083, 5.944, 8.564], [-4.218, 8.145, 9.713], [-2.77, 3.787, 9.755], [-0.145, 0.18, 9.897], [-0.286, 4.018, 10.174], [-5.182, 5.531, 11.018], [-2.537, 7.194, 11.164], [-6.169, 8.277, 11.239], [2.841, 4.493, 12.106], [0.52, 7.465, 12.214], [1.007, 2.565, 12.83], [-1.516, 5.339, 12.91], [-4.231, 8.001, 13.226], [-3.548, 11.254, 14.14], [1.755, 5.962, 14.247], [-0.94, 8.624, 14.348], [-0.29, 3.885, 15.284], [-5.698, 9.276, 15.34], [-2.96, 6.52, 15.396], [2.066, 3.571, 15.94], [-0.611, 6.243, 15.988], [-3.332, 8.919, 15.996], [-5.376, 6.856, 17.138], [-0.026, 1.505, 17.116], [-2.665, 4.154, 17.149], [-2.024, 7.518, 18.262], [-4.71, 10.206, 18.248], [0.664, 4.836, 18.246], [-3.971, 5.574, 19.42], [-6.649, 8.262, 19.414], [-1.283, 2.898, 19.421], [-2.326, 9.904, 19.994], [3.031, 4.545, 19.999], [0.357, 7.218, 19.996], [-4.272, 7.956, 21.171], [1.084, 2.602, 21.179], [-1.593, 5.278, 21.174], [-0.923, 8.625, 22.289], [-3.6, 11.303, 22.292], [1.76, 5.949, 22.294], [-2.994, 6.557, 23.468], [-5.674, 9.231, 23.473], [-0.314, 3.883, 23.474], [-3.3, 8.93, 24.036], [2.058, 3.576, 24.049], [-0.618, 6.255, 24.039], [-5.369, 6.858, 25.216], [-0.019, 1.51, 25.224], [-2.689, 4.179, 25.21], [-2.014, 7.542, 26.338], [-4.707, 10.193, 26.35], [0.662, 4.86, 26.352]]}}], "notes_on_the_results": {"notes": ["in cells 1 and 2 the two interfaces together are rich in the semiconductor's anions, as the search could choose among a face's endings and add atoms; a real contact with fewer to draw on could have another barrier", "in all of its cells the two crystals have mixed, so the interface isn't abrupt: the barrier there is that of the mixed layer found, and not of the contact's own crystal and face, and the interface energy includes the heat of that reaction, as far as this thin cell and short search let it go", "the search could add or remove atoms at the chemical potentials given, as if from a reservoir, and the interface energy includes what that gained; had the two crystals been their only source, with pure elements left over or the alloy's proportions shifted, the same cells would give 0.81 J/m², or less if those elements reacted in turn", "along (001) this ordered alloy is a stack of pure planes, and the search tried only three of each face's four endings, so which parent compound's layer meets the contact, and a surplus of up to a plane, may come from that limit or from only a slight preference"]}, "run_times": ["structure search with the learned potential PET-MAD, 2 runs (106 to 125 atoms): 474 to 729 s each on 16 vCPUs (AMD EPYC).", "r²SCAN relaxation in our DFT code, 2 runs (106 to 125 atoms): 321 to 466 s each on 16 vCPUs (AMD EPYC, Intel Xeon).", "r²SCAN single point in our DFT code, 2 runs (106 to 125 atoms): 439 to 717 s each on 16 vCPUs (AMD EPYC, Intel Xeon)."]}